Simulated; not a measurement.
{"material": "Sc₂Pt on CdSe(0001)", "family": "metallic compounds on III–V and II–VI semiconductors", "design": {"semiconductor": "CdSe", "face": "(0001)", "contact": "Sc2Pt"}, "name": "Sc₂Pt on CdSe(0001)", "semiconductor": "CdSe", "semiconductor_face": "(0001)", "contact": "Sc2Pt", "contact_structure": "relaxed from COD 2106085", "contact_space_group": "Pnma", "spin": "none, so any magnetic order is left out", "terminating_element": null, "segregated_element": null, "method": "Periodic cells of alternating semiconductor and contact, each with two interfaces and its own orientation of the contact, which takes the strain. The learned potential PET-MAD chose each cell's endings and arrangement. Our DFT code then relaxed all but the semiconductor's middle in r²SCAN (PAW, 480 eV). A barrier joins r²SCAN's Fermi level to the bulk's HSE06 band edges through the electrostatic potential in that middle, with spin–orbit coupling in the valence edge. It is the named face's, and the interface energy is the mean of that face's and the opposite one's. The interface energy is against the bulk semiconductor and the strained contact, whose strain energy is the learned potential's, at the chemical potentials given, which are in the middle of any range that is left free, and against the pure element for any added atoms. That with no reservoir has each cell at the potentials that favour it least, of those that the two crystals allow. A relaxation has settled once its forces are under 0.12 eV/Å and the next step promises under 0.03 eV, or once they are under 0.35 eV/Å and two steps have gained under 0.03 eV.", "check_against_measurements": {"summary": "This method failed its comparison with measurements on such contacts. Against 47 published barriers of cleanly laid contacts on III–V crystals, nearly all pure metals and two on an antimony-covered face, it was 0.30 eV off (root mean square), and 0.19 eV too low on average. The difference between two contacts on one crystal was 0.22 eV off, which is worse than the 0.17 eV of predicting none, though the difference between two semiconductors under one metal did beat that. These compounds, the ordered alloys and interface energies are unchecked. So these values are this method's, and aren't known to be a real contact's.", "properties": {}}, "notes": ["on this polar face the barrier is rough, as the potential's slope in the semiconductor's middle is followed in a straight line to the face", "every interface is clean and at 0 K; the search lets the outer 3 to 4 Å of each crystal mix, which for a reactive metal can take up most or all of the contact, as that may be only 11 Å thick", "the search is short and can miss the lowest arrangement, and the barriers have no image lowering or band bending", "the k-mesh is shifted to leave out the zone's centre, so states at a band's very edge aren't sampled; a negative barrier means that the Fermi level lies in the band, and its size is rough", "VASP supplied the band edges' small steps from the k-mesh to the true extrema, and the spin–orbit shift", "the search could add or remove outer atoms, so the element that meets the contact needn't be the one that usually ends this face", "the comparison with measurements above has no II–VI crystal; in a separate one, electron barriers on ZnS, ZnTe and CdTe were nearly 0.4 eV too low"], "caution": "Some of these results are doubtful; see the notes after them.", "electron_barrier_eV": -0.41, "hole_barrier_eV": 1.82, "hse06_band_gap_eV": 1.41, "interface_energy_J_per_m2": -1.39, "interface_energy_with_no_reservoir_J_per_m2": -0.45, "values_are": "means over the cells", "cells_without_a_result": 0, "barrier_standard_error_eV": 0.14, "barrier_standard_error_is": "from the 0.14 eV by which such a contact's cells usually scatter", "chemical_potentials_against_the_elements_eV": {"Cd": -0.76, "Se": -0.76, "Sc": -0.81, "Pt": -1.61}, "cells": [{"contact_face": "(110)", "contact_strains_percent": [5.7, -5.8], "area_angstrom2": 65.4, "formula": "Cd27Pt15Sc32Se35", "electron_barrier_eV": -0.41, "hole_barrier_eV": 1.82, "interface_energy_J_per_m2": -1.39, "rough_electron_barrier_at_the_opposite_face_eV": -0.34, "k_mesh": [4, 4, 1], "largest_force_eV_per_angstrom": 0.097, "relaxation_settled": true, "thickest_mixed_layer_angstrom": 4.1, "contact_atoms": 47, "contact_atoms_over_3.6_angstrom_from_the_semiconductors": 18, "structure_from_the_learned_potential": {"lattice_angstrom": [[0.0, 7.528, 0.0], [-8.692, 0.0, 0.0], [-2.953, -1.213, 40.9]], "species": ["Sc", "Sc", "Pt", "Se", "Pt", "Sc", "Se", "Sc", "Sc", "Sc", "Pt", "Sc", "Se", "Se", "Se", "Sc", "Cd", "Cd", "Cd", "Se", "Se", "Se", "Se", "Cd", "Cd", "Cd", "Cd", "Se", "Se", "Se", "Se", "Cd", "Cd", "Cd", "Cd", "Se", "Se", "Se", "Se", "Cd", "Cd", "Cd", "Cd", "Se", "Se", "Se", "Se", "Cd", "Cd", "Cd", "Cd", "Se", "Se", "Se", "Se", "Cd", "Cd", "Cd", "Cd", "Se", "Se", "Se", "Se", "Cd", "Cd", "Cd", "Cd", "Se", "Se", "Se", "Se", "Sc", "Se", "Sc", "Sc", "Sc", "Sc", "Pt", "Pt", "Se", "Sc", "Sc", "Pt", "Pt", "Sc", "Sc", "Sc", "Sc", "Pt", "Pt", "Sc", "Sc", "Sc", "Sc", "Pt", "Pt", "Sc", "Sc", "Sc", "Sc", "Pt", "Pt", "Sc", "Sc", "Sc", "Sc", "Pt", "Pt", "Sc"], "cartesian_positions_angstrom": [[-6.035, 2.014, -16.688], [-2.184, 5.698, -16.538], [-3.412, 2.909, -16.088], [-8.396, 0.923, -15.942], [-4.977, 7.205, -15.619], [-0.745, 3.35, -15.299], [-6.693, 3.792, -14.824], [-7.849, 6.151, -14.856], [-2.645, 0.652, -14.517], [-4.19, 4.732, -14.225], [-1.634, 5.633, -13.697], [-6.305, 1.451, -13.633], [-0.19, 2.013, -12.752], [-6.021, 6.521, -12.807], [-4.016, 2.283, -12.636], [-1.983, 3.691, -11.873], [-0.603, 7.095, -11.656], [-3.474, 6.615, -11.707], [-7.833, 4.651, -11.83], [-6.544, 3.795, -9.56], [-2.163, 3.83, -9.275], [-4.312, 7.512, -9.325], [0.059, 0.042, -9.18], [-6.451, 6.189, -8.398], [-8.61, 2.598, -8.39], [-2.145, 6.374, -8.33], [-4.383, 2.521, -8.443], [-6.519, 6.273, -5.757], [-8.692, 2.509, -5.757], [-2.173, 6.273, -5.757], [-4.346, 2.509, -5.757], [-4.346, 0.0, -4.877], [-6.519, 3.764, -4.877], [0.0, 0.0, -4.877], [-2.173, 3.764, -4.877], [-4.346, 0.0, -2.212], [-6.519, 3.764, -2.212], [0.0, 0.0, -2.212], [-2.173, 3.764, -2.212], [-6.519, 6.273, -1.332], [-8.692, 2.509, -1.332], [-2.173, 6.273, -1.332], [-4.346, 2.509, -1.332], [-6.519, 6.273, 1.332], [-8.692, 2.509, 1.332], [-2.173, 6.273, 1.332], [-4.346, 2.509, 1.332], [-4.346, 0.0, 2.212], [-6.519, 3.764, 2.212], [0.0, 0.0, 2.212], [-2.173, 3.764, 2.212], [-4.346, 0.0, 4.877], [-6.519, 3.764, 4.877], [0.0, 0.0, 4.877], [-2.173, 3.764, 4.877], [-6.519, 6.273, 5.757], [-8.692, 2.509, 5.757], [-2.173, 6.273, 5.757], [-4.346, 2.509, 5.757], [-6.383, 6.278, 8.48], [-8.786, 2.54, 8.411], [-2.237, 6.231, 8.457], [-4.276, 2.48, 8.454], [-2.218, 3.789, 9.461], [-8.665, -0.027, 8.973], [-6.503, 3.709, 9.073], [-4.254, 0.056, 9.542], [-6.809, 2.482, 11.534], [-0.195, 6.938, 11.603], [-3.864, 0.605, 12.213], [-2.201, 3.761, 12.285], [-6.652, 0.199, 12.863], [-5.664, 5.331, 12.718], [-8.297, 4.546, 12.61], [-1.348, 1.231, 13.099], [-4.679, 3.014, 13.371], [-3.391, 6.255, 14.203], [-7.653, 2.512, 14.134], [-0.526, 6.366, 14.514], [-5.73, 0.026, 15.345], [-1.441, 3.515, 15.229], [-6.771, 4.909, 15.46], [-2.331, 0.842, 15.932], [-3.995, 4.33, 15.954], [-8.302, 1.086, 16.158], [-4.856, 2.039, 16.795], [-1.016, 5.944, 16.997], [-4.257, 6.536, 17.426], [-7.164, 6.746, 17.926], [-8.681, 3.344, 17.854], [-2.732, 3.792, 18.272], [-6.23, 4.356, 18.76], [-1.885, 0.886, 18.712], [-7.165, 1.488, 19.273], [-4.292, 1.977, 19.615], [-2.696, 5.966, 19.722], [-8.605, 6.218, 20.032], [-5.056, 7.034, 20.517], [-0.728, 3.307, 20.665], [-4.156, 4.141, 21.214], [-7.022, 4.383, 21.42], [-8.629, 0.864, 21.531], [-2.781, 1.291, 21.909], [-6.131, 1.971, 22.288], [-1.972, 5.926, 22.597], [-7.06, 6.515, 22.897], [-4.619, 7.28, 23.282], [-2.701, 3.532, 23.367], [-8.494, 3.792, 23.744]]}, "structure_relaxed_in_r2scan": {"lattice_angstrom": [[0.0, 7.528, 0.0], [-8.692, 0.0, 0.0], [-2.939, -1.102, 40.929]], "species": ["Sc", "Sc", "Pt", "Se", "Pt", "Sc", "Se", "Sc", "Sc", "Sc", "Pt", "Sc", "Se", "Se", "Se", "Sc", "Cd", "Cd", "Cd", "Se", "Se", "Se", "Se", "Cd", "Cd", "Cd", "Cd", "Se", "Se", "Se", "Se", "Cd", "Cd", "Cd", "Cd", "Se", "Se", "Se", "Se", "Cd", "Cd", "Cd", "Cd", "Se", "Se", "Se", "Se", "Cd", "Cd", "Cd", "Cd", "Se", "Se", "Se", "Se", "Cd", "Cd", "Cd", "Cd", "Se", "Se", "Se", "Se", "Cd", "Cd", "Cd", "Cd", "Se", "Se", "Se", "Se", "Sc", "Se", "Sc", "Sc", "Sc", "Sc", "Pt", "Pt", "Se", "Sc", "Sc", "Pt", "Pt", "Sc", "Sc", "Sc", "Sc", "Pt", "Pt", "Sc", "Sc", "Sc", "Sc", "Pt", "Pt", "Sc", "Sc", "Sc", "Sc", "Pt", "Pt", "Sc", "Sc", "Sc", "Sc", "Pt", "Pt", "Sc"], "cartesian_positions_angstrom": [[-6.181, 1.987, -16.733], [-2.183, 5.725, -16.625], [-3.476, 2.944, -16.152], [-8.539, 0.912, -15.978], [-5.041, 7.261, -15.598], [-0.797, 3.377, -15.331], [-6.7, 3.781, -14.831], [-7.846, 6.167, -14.923], [-2.677, 0.701, -14.624], [-4.16, 4.747, -14.267], [-1.66, 5.65, -13.763], [-6.217, 1.434, -13.627], [-0.102, 2.052, -12.714], [-6.06, 6.491, -12.753], [-3.986, 2.266, -12.613], [-1.951, 3.676, -11.922], [-0.577, 7.084, -11.742], [-3.462, 6.665, -11.776], [-7.831, 4.627, -11.828], [-6.538, 3.788, -9.494], [-2.172, 3.821, -9.283], [-4.297, 7.508, -9.319], [0.062, 0.032, -9.198], [-6.449, 6.21, -8.425], [-8.632, 2.58, -8.415], [-2.13, 6.358, -8.36], [-4.381, 2.51, -8.471], [-6.519, 6.273, -5.757], [-8.692, 2.509, -5.757], [-2.173, 6.273, -5.757], [-4.346, 2.509, -5.757], [-4.346, 0.0, -4.877], [-6.519, 3.764, -4.877], [0.0, 0.0, -4.877], [-2.173, 3.764, -4.877], [-4.346, 0.0, -2.212], [-6.519, 3.764, -2.212], [0.0, 0.0, -2.212], [-2.173, 3.764, -2.212], [-6.519, 6.273, -1.332], [-8.692, 2.509, -1.332], [-2.173, 6.273, -1.332], [-4.346, 2.509, -1.332], [-6.519, 6.273, 1.332], [-8.692, 2.509, 1.332], [-2.173, 6.273, 1.332], [-4.346, 2.509, 1.332], [-4.346, 0.0, 2.212], [-6.519, 3.764, 2.212], [0.0, 0.0, 2.212], [-2.173, 3.764, 2.212], [-4.346, 0.0, 4.877], [-6.519, 3.764, 4.877], [0.0, 0.0, 4.877], [-2.173, 3.764, 4.877], [-6.519, 6.273, 5.757], [-8.692, 2.509, 5.757], [-2.173, 6.273, 5.757], [-4.346, 2.509, 5.757], [-6.345, 6.262, 8.452], [-8.731, 2.542, 8.39], [-2.204, 6.236, 8.422], [-4.214, 2.483, 8.408], [-2.158, 3.789, 9.47], [-8.626, -0.022, 8.987], [-6.439, 3.696, 9.115], [-4.231, 0.064, 9.538], [-6.634, 2.527, 11.544], [-0.131, 6.943, 11.565], [-3.816, 0.559, 12.187], [-2.128, 3.739, 12.231], [-6.634, 0.208, 12.855], [-5.628, 5.332, 12.878], [-8.229, 4.565, 12.666], [-1.312, 1.209, 13.109], [-4.543, 2.995, 13.404], [-3.348, 6.317, 14.265], [-7.719, 2.475, 14.149], [-0.508, 6.393, 14.518], [-5.722, 0.074, 15.372], [-1.431, 3.555, 15.192], [-6.755, 4.88, 15.564], [-2.403, 0.92, 15.91], [-3.974, 4.275, 15.927], [-8.413, 1.152, 16.242], [-4.907, 2.028, 16.877], [-1.068, 5.978, 16.985], [-4.279, 6.473, 17.441], [-7.179, 6.736, 17.882], [-8.65, 3.442, 17.838], [-2.705, 3.764, 18.27], [-6.22, 4.327, 18.802], [-1.988, 0.844, 18.779], [-7.288, 1.475, 19.255], [-4.4, 2.008, 19.677], [-2.727, 5.937, 19.704], [-8.63, 6.176, 19.989], [-5.113, 7.029, 20.507], [-0.734, 3.311, 20.728], [-4.125, 4.153, 21.236], [-7.017, 4.471, 21.478], [-8.75, 0.81, 21.512], [-2.863, 1.322, 21.884], [-6.227, 2.035, 22.239], [-1.99, 5.967, 22.583], [-7.147, 6.603, 22.924], [-4.713, 7.4, 23.258], [-2.647, 3.578, 23.408], [-8.484, 3.894, 23.786]]}}], "notes_on_the_results": {"notes": ["in cell 1 the two interfaces together are rich in the semiconductor's anions, as the search could choose among a face's endings and add atoms; a real contact with fewer to draw on could have another barrier", "at electron barriers under 0.16 eV the Fermi level is inside r²SCAN's own conduction band, whose electrons may hold the barrier up", "in its cell the two crystals have mixed, so the interface isn't abrupt: the barrier there is that of the mixed layer found, and not of the contact's own crystal and face, and the interface energy includes the heat of that reaction, as far as this thin cell and short search let it go", "the search could add or remove atoms at the chemical potentials given, as if from a reservoir, and the interface energy includes what that gained; had the two crystals been their only source, with pure elements left over, the same cells would give −0.45 J/m², or less if those elements reacted in turn", "the calculated gap is 0.2 to 0.4 eV narrower than the measured one"]}, "run_times": ["structure search with the learned potential PET-MAD (109 atoms): 414 s on 16 vCPUs (Intel Xeon).", "r²SCAN relaxation in our DFT code (109 atoms): 229 s on 16 vCPUs (AMD EPYC).", "r²SCAN single point in our DFT code (109 atoms): 926 s on 16 vCPUs (AMD EPYC)."]}